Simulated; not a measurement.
{"material": "ZrRu₂ on GaN(0001)", "family": "contacts to nitride semiconductors", "design": {"semiconductor": "GaN", "face": "(0001)", "contact": "ZrRu2"}, "name": "ZrRu₂ on GaN(0001)", "semiconductor": "GaN", "semiconductor_face": "(0001)", "contact": "ZrRu2", "contact_structure": "relaxed from COD 1539261", "contact_space_group": "P6_3/mmc", "spin": "none, so any magnetic order is left out", "terminating_element": null, "segregated_element": null, "method": "Periodic cells of alternating semiconductor and contact, each with two interfaces and its own orientation of the contact, which takes the strain. The learned potential PET-MAD chose each cell's endings and arrangement. Our DFT code then relaxed all but the semiconductor's middle in r²SCAN (PAW, 480 eV). A barrier joins r²SCAN's Fermi level to the bulk's HSE06 band edges through the electrostatic potential in that middle, with spin–orbit coupling in the valence edge. It is the named face's, and the interface energy is the mean of that face's and the opposite one's. The interface energy is against the bulk semiconductor and the strained contact, whose strain energy is the learned potential's, at the chemical potentials given, and against the pure element for any added atoms. A relaxation has settled once its forces are under 0.12 eV/Å and the next step promises under 0.03 eV, or once they are under 0.35 eV/Å and two steps have gained under 0.03 eV.", "check_against_measurements": {"summary": "This method failed its comparison with measurements on such contacts. Against published electron barriers of 13 contacts on GaN and AlN, it was 1.16 eV off (root mean square), though studies of n-type and p-type layers differ by more than that among themselves. Within one study, the difference between two contacts was 1.00 eV off, which is worse than the 0.42 eV of predicting none. AlGaN₂, BN, most compounds and interface energies are unchecked. That comparison came before the search was made to favour stoichiometric faces, and a rerun of most of its cases was still worse than predicting none. The calculated gaps of GaN and AlN are 3.15 and 5.61 eV, against a measured 3.43 (Liu et al., MRS Proceedings) and 6.02 (Physical Review B 82, 075208, 2010). So these values are this method's, and aren't known to be a real contact's.", "properties": {}}, "notes": ["on this polar face the barrier is rough, as the potential's slope in the semiconductor's middle is followed in a straight line to the face", "every interface is clean and at 0 K; the search lets the outer 3 to 4 Å of each crystal mix, which for a reactive metal can take up most or all of the contact, as that may be only 11 Å thick", "the search is short and can miss the lowest arrangement, and the barriers have no image lowering or band bending", "the k-mesh is shifted to leave out the zone's centre, so states at a band's very edge aren't sampled; a negative barrier means that the Fermi level lies in the band, and its size is rough", "VASP supplied the band edges' small steps from the k-mesh to the true extrema, and the spin–orbit shift", "the search could add or remove outer atoms, so the element that meets the contact needn't be the one that usually ends this face"], "caution": "Some of these results are doubtful; see the notes after them.", "electron_barrier_eV": 0.13, "hole_barrier_eV": 3.02, "hse06_band_gap_eV": 3.15, "interface_energy_J_per_m2": 0.72, "values_are": "means over the cells", "cells_without_a_result": 0, "barrier_standard_error_eV": 0.27, "barrier_standard_error_is": "from the 0.27 eV by which such a contact's cells usually scatter", "chemical_potentials_against_the_elements_eV": {"Ga": -0.65, "N": -0.65, "Zr": -0.61, "Ru": -0.3}, "cells": [{"contact_face": "(0001)", "contact_strains_percent": [-5.2, -5.2], "area_angstrom2": 61.6, "formula": "Ga56N64Ru37Zr24", "electron_barrier_eV": 0.13, "hole_barrier_eV": 3.02, "interface_energy_J_per_m2": 0.72, "rough_electron_barrier_at_the_opposite_face_eV": 1.01, "k_mesh": [4, 4, 1], "largest_force_eV_per_angstrom": 0.07, "relaxation_settled": true, "thickest_mixed_layer_angstrom": 1.8, "contact_atoms": 61, "contact_atoms_over_3.6_angstrom_from_the_semiconductors": 36, "structure_from_the_learned_potential": {"lattice_angstrom": [[-1.594, 8.284, 0.0], [-6.377, -5.523, 0.0], [-0.604, -4.279, 38.588]], "species": ["Ru", "Ru", "Ru", "Ru", "Ru", "Ru", "Ru", "Ru", "Ru", "Zr", "Zr", "Ru", "Ru", "Zr", "N", "Zr", "Zr", "N", "N", "N", "N", "N", "N", "N", "Ga", "Ga", "Ga", "Ga", "Ga", "Ga", "Ga", "N", "N", "N", "N", "N", "N", "N", "Ga", "Ga", "Ga", "Ga", "Ga", "Ga", "Ga", "N", "N", "N", "N", "N", "N", "N", "Ga", "Ga", "Ga", "Ga", "Ga", "Ga", "Ga", "N", "N", "N", "N", "N", "N", "N", "Ga", "Ga", "Ga", "Ga", "Ga", "Ga", "Ga", "N", "N", "N", "N", "N", "N", "N", "Ga", "Ga", "Ga", "Ga", "Ga", "Ga", "Ga", "N", "N", "N", "N", "N", "N", "N", "Ga", "Ga", "Ga", "Ga", "Ga", "Ga", "Ga", "N", "N", "N", "N", "N", "N", "N", "Ga", "Ga", "Ga", "Ga", "Ga", "Ga", "Ga", "Ga", "Ga", "Ga", "Ga", "N", "N", "N", "N", "N", "N", "N", "Ga", "Ga", "Ga", "Zr", "N", "N", "Zr", "N", "Zr", "N", "N", "N", "Zr", "N", "Ru", "Zr", "Ru", "Zr", "Zr", "Ru", "Ru", "Ru", "Ru", "Ru", "Ru", "Ru", "Ru", "Ru", "Zr", "Zr", "Zr", "Ru", "Ru", "Ru", "Zr", "Zr", "Zr", "Ru", "Ru", "Ru", "Ru", "Ru", "Ru", "Ru", "Ru", "Ru", "Zr", "Zr", "Zr", "Ru", "Ru", "Ru", "Zr", "Zr", "Zr"], "cartesian_positions_angstrom": [[-2.124, 4.677, -15.469], [-5.374, 1.8, -15.134], [-2.208, -1.767, -15.158], [-4.009, -0.063, -15.116], [-6.799, -2.606, -15.226], [-5.294, -4.436, -15.036], [-4.386, 4.127, -15.096], [-1.446, 0.648, -15.02], [-6.444, -0.384, -14.189], [-4.639, -2.436, -13.103], [-2.298, 2.423, -13.057], [-2.668, -0.395, -12.927], [-5.036, 3.214, -12.882], [-7.783, 2.602, -12.774], [-7.389, 0.62, -12.776], [-2.994, 5.484, -12.667], [-5.149, 0.708, -12.151], [-1.631, 2.778, -10.924], [-4.796, -2.723, -10.846], [-3.235, 0.014, -10.795], [-4.82, 2.694, -10.747], [-6.364, -5.5, -10.638], [-3.163, 5.499, -10.577], [-6.253, 0.016, -10.428], [-6.393, -3.627, -10.151], [-4.825, 4.577, -10.139], [-1.614, -0.895, -10.086], [-3.157, 1.868, -10.062], [-1.517, 4.59, -10.063], [-4.72, -1.014, -9.92], [-6.423, 1.882, -9.883], [-6.384, -3.654, -8.173], [-4.8, 4.586, -8.162], [-1.603, -0.902, -8.128], [-3.181, 1.843, -8.133], [-1.585, 4.586, -8.11], [-4.742, -0.948, -8.02], [-6.379, 1.861, -7.996], [-3.195, 5.521, -7.511], [-0.027, 0.033, -7.457], [-6.372, -0.015, -7.444], [-1.585, 2.766, -7.458], [-4.763, 2.778, -7.44], [-4.779, -2.798, -7.442], [-3.167, 0.008, -7.43], [-4.783, -2.775, -5.505], [-6.377, -0.004, -5.501], [-3.184, 0.006, -5.498], [-4.77, 2.766, -5.504], [-0.008, 0.01, -5.513], [-1.592, 2.759, -5.517], [-3.191, 5.524, -5.544], [-6.379, -3.681, -4.857], [-1.6, 4.606, -4.872], [-4.782, -0.924, -4.866], [-6.377, 1.845, -4.873], [-1.591, -0.926, -4.867], [-3.182, 1.844, -4.857], [-4.773, 4.606, -4.864], [-6.377, -3.682, -2.917], [-1.594, 4.602, -2.917], [-4.783, -0.92, -2.917], [-6.377, 1.841, -2.917], [-1.594, -0.92, -2.917], [-3.188, 1.841, -2.917], [-4.783, 4.602, -2.917], [-4.783, -2.761, -2.277], [-6.377, 0.0, -2.277], [-3.188, 0.0, -2.277], [-4.783, 2.761, -2.277], [0.0, 0.0, -2.277], [-1.594, 2.761, -2.277], [-3.188, 5.522, -2.277], [-4.783, -2.761, -0.32], [-6.377, 0.0, -0.32], [-3.188, 0.0, -0.32], [-4.783, 2.761, -0.32], [0.0, 0.0, -0.32], [-1.594, 2.761, -0.32], [-3.188, 5.522, -0.32], [-6.377, -3.682, 0.32], [-1.594, 4.602, 0.32], [-4.783, -0.92, 0.32], [-6.377, 1.841, 0.32], [-1.594, -0.92, 0.32], [-3.188, 1.841, 0.32], [-4.783, 4.602, 0.32], [-6.377, -3.682, 2.277], [-1.594, 4.602, 2.277], [-4.783, -0.92, 2.277], [-6.377, 1.841, 2.277], [-1.594, -0.92, 2.277], [-3.188, 1.841, 2.277], [-4.783, 4.602, 2.277], [-4.783, -2.761, 2.917], [-6.377, 0.0, 2.917], [-3.188, 0.0, 2.917], [-4.783, 2.761, 2.917], [0.0, 0.0, 2.917], [-1.594, 2.761, 2.917], [-3.188, 5.522, 2.917], [-4.786, -2.785, 4.872], [-6.332, 0.007, 5.028], [-3.152, -0.03, 4.919], [-4.787, 2.764, 4.896], [-0.035, -0.003, 4.868], [-1.676, 2.775, 4.791], [-3.188, 5.544, 4.94], [-6.424, -3.675, 5.487], [-1.61, 4.564, 5.43], [-4.688, -0.994, 5.523], [-6.408, 1.947, 5.489], [-1.564, -0.91, 5.641], [-3.212, 1.815, 5.522], [-4.795, 4.602, 5.526], [-6.255, 0.066, 7.487], [-1.128, 2.318, 7.485], [-3.081, 5.302, 8.042], [-4.753, 2.747, 8.246], [-4.764, 4.588, 7.474], [-1.403, 4.447, 7.477], [-6.417, 1.928, 7.508], [-4.68, -0.956, 7.647], [-3.052, 1.791, 7.502], [-6.161, -3.64, 8.9], [-1.527, -0.988, 7.727], [-4.496, -2.739, 8.507], [-3.138, 0.056, 8.377], [-7.932, 2.601, 8.609], [-7.284, -1.497, 9.856], [-2.884, 4.592, 9.893], [-3.284, 0.279, 10.346], [-3.631, 2.502, 10.679], [-4.17, -2.422, 10.573], [-3.583, 6.399, 10.792], [-1.819, 7.793, 10.58], [-1.405, 2.48, 11.025], [-6.612, -0.397, 11.439], [-5.683, -4.012, 11.051], [-5.546, 3.034, 11.699], [-1.737, 0.602, 11.884], [-4.535, -0.69, 11.958], [-5.079, 4.927, 12.497], [-7.04, 1.496, 12.382], [-1.456, 3.537, 12.86], [-4.373, 2.42, 13.263], [-3.149, 6.759, 13.629], [-0.395, 0.838, 14.272], [-6.045, 3.832, 14.665], [-5.759, -2.232, 14.3], [-2.848, 0.676, 14.303], [-3.544, 4.398, 14.602], [-5.196, 0.312, 14.578], [-1.281, 5.329, 14.754], [-3.491, -1.847, 15.544], [-6.798, 1.804, 16.141], [-1.85, 2.654, 15.978], [-6.12, -1.062, 16.751], [-1.449, -0.176, 16.501], [-4.539, 3.508, 16.775], [-5.548, -3.669, 17.256], [-2.526, 5.397, 17.343], [-4.044, 0.771, 17.292], [-4.802, -1.482, 19.034], [-1.626, 7.724, 18.781], [-3.209, 3.079, 19.068], [-4.857, 4.957, 18.899], [-6.448, 0.374, 18.965], [-1.636, 1.288, 18.679], [-2.446, -1.042, 19.003], [-5.664, 2.625, 19.035], [-0.883, 3.562, 18.992], [-5.717, -3.793, 20.539], [-2.449, 5.423, 20.58], [-4.005, 0.835, 20.553], [-6.167, -1.016, 21.241], [-1.314, -0.063, 21.08], [-4.608, 3.634, 21.232], [-3.544, -2.019, 21.933], [-6.687, 1.742, 21.914], [-1.956, 2.772, 22.11]]}, "structure_relaxed_in_r2scan": {"lattice_angstrom": [[-1.594, 8.284, 0.0], [-6.377, -5.523, 0.0], [-0.611, -4.297, 38.617]], "species": ["Ru", "Ru", "Ru", "Ru", "Ru", "Ru", "Ru", "Ru", "Ru", "Zr", "Zr", "Ru", "Ru", "Zr", "N", "Zr", "Zr", "N", "N", "N", "N", "N", "N", "N", "Ga", "Ga", "Ga", "Ga", "Ga", "Ga", "Ga", "N", "N", "N", "N", "N", "N", "N", "Ga", "Ga", "Ga", "Ga", "Ga", "Ga", "Ga", "N", "N", "N", "N", "N", "N", "N", "Ga", "Ga", "Ga", "Ga", "Ga", "Ga", "Ga", "N", "N", "N", "N", "N", "N", "N", "Ga", "Ga", "Ga", "Ga", "Ga", "Ga", "Ga", "N", "N", "N", "N", "N", "N", "N", "Ga", "Ga", "Ga", "Ga", "Ga", "Ga", "Ga", "N", "N", "N", "N", "N", "N", "N", "Ga", "Ga", "Ga", "Ga", "Ga", "Ga", "Ga", "N", "N", "N", "N", "N", "N", "N", "Ga", "Ga", "Ga", "Ga", "Ga", "Ga", "Ga", "Ga", "Ga", "Ga", "Ga", "N", "N", "N", "N", "N", "N", "N", "Ga", "Ga", "Ga", "Zr", "N", "N", "Zr", "N", "Zr", "N", "N", "N", "Zr", "N", "Ru", "Zr", "Ru", "Zr", "Zr", "Ru", "Ru", "Ru", "Ru", "Ru", "Ru", "Ru", "Ru", "Ru", "Zr", "Zr", "Zr", "Ru", "Ru", "Ru", "Zr", "Zr", "Zr", "Ru", "Ru", "Ru", "Ru", "Ru", "Ru", "Ru", "Ru", "Ru", "Zr", "Zr", "Zr", "Ru", "Ru", "Ru", "Zr", "Zr", "Zr"], "cartesian_positions_angstrom": [[-2.051, 4.788, -15.525], [-5.309, 1.852, -15.122], [-2.218, -1.755, -15.146], [-3.971, -0.006, -15.164], [-6.799, -2.608, -15.319], [-5.255, -4.407, -14.961], [-4.324, 4.155, -15.151], [-1.412, 0.66, -15.022], [-6.355, -0.383, -14.261], [-4.598, -2.397, -13.138], [-2.356, 2.467, -13.111], [-2.675, -0.371, -12.918], [-4.978, 3.226, -12.87], [-7.754, 2.58, -12.793], [-7.362, 0.595, -12.831], [-2.956, 5.482, -12.681], [-5.18, 0.726, -12.16], [-1.645, 2.772, -10.919], [-4.794, -2.722, -10.852], [-3.247, 0.025, -10.754], [-4.837, 2.688, -10.704], [-6.364, -5.493, -10.648], [-3.172, 5.496, -10.59], [-6.275, 0.012, -10.42], [-6.402, -3.622, -10.174], [-4.83, 4.573, -10.147], [-1.625, -0.887, -10.117], [-3.166, 1.866, -10.063], [-1.528, 4.576, -10.076], [-4.726, -1.008, -9.932], [-6.434, 1.875, -9.883], [-6.386, -3.656, -8.163], [-4.802, 4.59, -8.144], [-1.599, -0.908, -8.125], [-3.185, 1.841, -8.108], [-1.593, 4.584, -8.103], [-4.75, -0.949, -8.012], [-6.385, 1.858, -7.983], [-3.198, 5.522, -7.519], [-0.031, 0.032, -7.466], [-6.378, -0.019, -7.459], [-1.589, 2.763, -7.464], [-4.767, 2.777, -7.449], [-4.784, -2.797, -7.45], [-3.168, 0.002, -7.444], [-4.785, -2.776, -5.497], [-6.379, -0.005, -5.498], [-3.185, 0.003, -5.494], [-4.773, 2.764, -5.497], [-0.01, 0.009, -5.506], [-1.593, 2.759, -5.508], [-3.192, 5.523, -5.536], [-6.381, -3.682, -4.864], [-1.601, 4.604, -4.88], [-4.784, -0.925, -4.877], [-6.38, 1.843, -4.884], [-1.594, -0.926, -4.876], [-3.184, 1.841, -4.867], [-4.776, 4.604, -4.872], [-6.377, -3.682, -2.917], [-1.594, 4.602, -2.917], [-4.783, -0.92, -2.917], [-6.377, 1.841, -2.917], [-1.594, -0.92, -2.917], [-3.188, 1.841, -2.917], [-4.783, 4.602, -2.917], [-4.783, -2.761, -2.277], [-6.377, 0.0, -2.277], [-3.188, 0.0, -2.277], [-4.783, 2.761, -2.277], [0.0, 0.0, -2.277], [-1.594, 2.761, -2.277], [-3.188, 5.522, -2.277], [-4.783, -2.761, -0.32], [-6.377, 0.0, -0.32], [-3.188, 0.0, -0.32], [-4.783, 2.761, -0.32], [0.0, 0.0, -0.32], [-1.594, 2.761, -0.32], [-3.188, 5.522, -0.32], [-6.377, -3.682, 0.32], [-1.594, 4.602, 0.32], [-4.783, -0.92, 0.32], [-6.377, 1.841, 0.32], [-1.594, -0.92, 0.32], [-3.188, 1.841, 0.32], [-4.783, 4.602, 0.32], [-6.377, -3.682, 2.277], [-1.594, 4.602, 2.277], [-4.783, -0.92, 2.277], [-6.377, 1.841, 2.277], [-1.594, -0.92, 2.277], [-3.188, 1.841, 2.277], [-4.783, 4.602, 2.277], [-4.783, -2.761, 2.917], [-6.377, 0.0, 2.917], [-3.188, 0.0, 2.917], [-4.783, 2.761, 2.917], [0.0, 0.0, 2.917], [-1.594, 2.761, 2.917], [-3.188, 5.522, 2.917], [-4.786, -2.779, 4.862], [-6.33, 0.005, 4.947], [-3.156, -0.028, 4.904], [-4.789, 2.76, 4.883], [-0.026, -0.005, 4.859], [-1.668, 2.783, 4.785], [-3.181, 5.54, 4.925], [-6.414, -3.677, 5.493], [-1.585, 4.575, 5.44], [-4.702, -0.982, 5.538], [-6.405, 1.916, 5.503], [-1.566, -0.91, 5.645], [-3.204, 1.818, 5.521], [-4.798, 4.597, 5.533], [-6.238, 0.061, 7.634], [-1.137, 2.339, 7.495], [-3.092, 5.294, 8.046], [-4.753, 2.748, 8.268], [-4.772, 4.58, 7.461], [-1.395, 4.454, 7.466], [-6.413, 1.91, 7.492], [-4.659, -0.955, 7.6], [-3.039, 1.803, 7.471], [-6.205, -3.615, 8.9], [-1.531, -0.997, 7.699], [-4.503, -2.737, 8.516], [-3.134, 0.071, 8.376], [-7.937, 2.596, 8.609], [-7.314, -1.521, 9.886], [-2.917, 4.588, 9.866], [-3.334, 0.301, 10.327], [-3.672, 2.514, 10.721], [-4.2, -2.418, 10.523], [-3.575, 6.386, 10.802], [-1.807, 7.77, 10.553], [-1.443, 2.478, 11.058], [-6.603, -0.421, 11.449], [-5.701, -4.048, 11.046], [-5.561, 3.014, 11.724], [-1.775, 0.6, 11.926], [-4.543, -0.723, 11.885], [-5.086, 4.95, 12.454], [-7.048, 1.473, 12.362], [-1.508, 3.511, 12.897], [-4.403, 2.452, 13.33], [-3.158, 6.779, 13.571], [-0.43, 0.846, 14.247], [-6.098, 3.87, 14.633], [-5.842, -2.224, 14.414], [-2.894, 0.652, 14.312], [-3.588, 4.459, 14.595], [-5.167, 0.218, 14.601], [-1.331, 5.353, 14.788], [-3.487, -1.866, 15.61], [-6.74, 1.824, 16.054], [-1.872, 2.635, 15.934], [-6.145, -1.048, 16.804], [-1.426, -0.195, 16.503], [-4.526, 3.484, 16.787], [-5.543, -3.679, 17.236], [-2.477, 5.394, 17.381], [-4.026, 0.787, 17.307], [-4.791, -1.482, 19.009], [-1.592, 7.724, 18.742], [-3.189, 3.074, 19.092], [-4.828, 4.966, 18.888], [-6.436, 0.386, 19.028], [-1.617, 1.292, 18.632], [-2.442, -1.038, 19.002], [-5.643, 2.626, 19.04], [-0.883, 3.549, 19.045], [-5.657, -3.775, 20.534], [-2.447, 5.443, 20.599], [-3.984, 0.835, 20.559], [-6.149, -0.998, 21.248], [-1.258, -0.015, 21.036], [-4.58, 3.632, 21.241], [-3.496, -1.971, 21.981], [-6.687, 1.742, 21.968], [-1.923, 2.821, 22.133]]}}], "notes_on_the_results": {"known_limit": "This design's search didn't favour stoichiometric faces.", "notes": ["in cell 1 one or more of the contact's atoms have at least four N neighbours, as in their nitride, which the mixed layer's thickness can miss; the barrier is that of this reacted interface", "in cell 1 the two interfaces together hold much more N than the semiconductor's formula gives, as the search could add and remove atoms; a real contact with less N to draw on could have another barrier", "the chemical potentials given are in the middle of the range that the two crystals allow; the search could add or remove atoms at those, as if from a reservoir, and the interface energy includes what that gained; had the two crystals been their only source, with pure elements left over, the same cells would give about 1.8 J/m², or less if those elements reacted in turn", "at electron barriers under 0.29 eV the Fermi level is inside r²SCAN's own conduction band, whose electrons may hold the barrier up", "in its cell the two crystals have mixed, so the interface isn't abrupt: the barrier there is that of the mixed layer found, and not of the contact's own crystal and face, and the interface energy includes the heat of that reaction, as far as this thin cell and short search let it go"]}, "run_times": ["structure search with the learned potential PET-MAD (181 atoms): 1,012 s on 16 vCPUs (AMD EPYC).", "r²SCAN relaxation in our DFT code (181 atoms): 507 s on 16 vCPUs (AMD EPYC).", "r²SCAN single point in our DFT code (181 atoms): 1,185 s on 16 vCPUs (AMD EPYC)."]}